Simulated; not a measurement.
{"material": "amorphous Ti₄₇Si₃₁Nb₂₂ oxide", "family": "optical oxide films and glasses", "design": {"base": "Ti", "second": "Nb", "second_percent": 22, "third": "Si", "third_percent": 31, "fourth": null, "fourth_percent": 0}, "nominal_atomic_percent": {"Nb": 7.07, "O": 67.85, "Si": 9.97, "Ti": 15.11}, "method": "One cell of this glass, which learned potentials quenched from the melt and DFT then relaxed. One cell's values scatter about the glass's. Springs kept the hot anions from pairing. So fast a quench leaves more disorder than a real glass has, and the composition may really crystallise or unmix. VASP then calculated the cells in r²SCAN+rVV10 at one k-point, without spin. A learned potential proposes how the ions follow a strain or a field, and directions in which it slides are pinned. That can leave one cell's modulus a fifth too high. The moduli are Voigt's averages, an upper bound. Neighbours are counted within 1.32 times the cation's usual distance to its three nearest anions, and their means are over the cations. The mean bond length averages each kind of bond's median. The formation energy is from the elements' crystals and molecules, with no correction. The electrons' responses are plain r²SCAN's. The spectrum is of independent electrons on a finer mesh, with the empty bands raised by HSE06's shift. Tauc's line is fitted where α is 30,000 to 200,000 per cm, and no gap is given where it ends well below the cells' lowest transitions. The index is at 633 nm, from ε∞ in a finite field, with that spectrum's dispersion.", "check_against_measurements": {"summary": "Against measurements on dense films and bulk glasses of oxides and oxynitrides, this method's mean error, and its root-mean-square error in a change, were: density 1% low and 5% (45 cases); Young's modulus 18% low and 21% (29 cases); index 1% high and 3% (34 cases); dielectric constant κ 3% low and 37% (76 cases); Tauc gap 13% low and 23% (31 cases, and 1 with no value). Over amorphous materials of all sorts, they were 1% high and 2% for 50 bond lengths, and 1% high and 13% for 53 coordination numbers. No formation energy or thermal conductivity was compared.", "properties": {"density": {"bar": "met", "least_change_taken_as_resolved": "12%"}, "Young's modulus": {"bar": "missed, with an error in a change of 21% (23% among films), against a bar of 11% and 64% for predicting no change", "least_change_taken_as_resolved": "26%"}, "refractive index": {"bar": "missed, with an error in a change of 4.1% among films, against a bar of 3.5% and 19% for predicting no change", "least_change_taken_as_resolved": "7%"}, "dielectric constant κ": {"bar": "missed, with an error in a change of 37% (45% among films), against a bar of 15% and 90% for predicting no change", "least_change_taken_as_resolved": "57%"}, "Tauc gap": {"bar": "missed, with an error in a change of 23%, against a bar of 9% and 39% for predicting no change", "least_change_taken_as_resolved": "26%"}, "mean bond length": {"bar": "missed, with an error in a change of 2.7% among films, against a bar of 2% and 22% for predicting no change", "least_change_taken_as_resolved": "4%"}, "mean coordination number": {"bar": "missed, with an error in a change of 13% (15% among films), against a bar of 10% and 69% for predicting no change", "least_change_taken_as_resolved": "17%"}}}, "atoms_in_the_cell": {"Nb": 8, "O": 70, "Si": 10, "Ti": 15}, "density_g_per_cm3": 3.476, "youngs_modulus_gpa": 75.377, "mean_coordination": 4.818, "mean_bond_length_angstrom": 1.829, "formation_energy_ev_per_atom": -3.063, "bulk_modulus_gpa": 67.207, "shear_modulus_gpa": 28.703, "failures": [], "structure_from_the_learned_potential": {"cubic_cell_side_angstrom": 11.057, "positions_angstrom": {"Nb": [[8.414, 2.397, 4.548], [8.479, 8.107, 8.331], [10.105, 6.735, 10.907], [0.674, 8.894, 3.758], [0.542, 1.057, 3.831], [8.287, 8.014, 4.587], [2.497, 6.613, 6.675], [2.886, 6.136, 3.045]], "O": [[7.951, 9.576, 3.699], [10.891, 1.379, 2.074], [10.369, 1.786, 4.892], [10.445, 10.431, 3.355], [5.791, 1.509, 7.192], [10.122, 7.97, 3.979], [4.958, 6.948, 8.008], [0.679, 6.364, 6.799], [10.646, 1.08, 8.498], [4.005, 0.973, 2.75], [3.152, 4.285, 10.38], [9.564, 4.716, 6.345], [1.565, 7.513, 2.865], [1.179, 3.332, 8.672], [1.898, 2.34, 3.734], [10.931, 2.178, 10.704], [6.837, 3.359, 10.78], [6.186, 5.185, 2.646], [0.011, 8.21, 0.38], [6.856, 8.866, 8.402], [2.484, 6.027, 8.651], [10.807, 5.341, 3.717], [5.336, 9.105, 6.111], [3.2, 4.719, 6.768], [2.443, 5.56, 1.406], [5.542, 0.801, 10.748], [3.52, 0.056, 6.699], [4.991, 4.287, 8.828], [6.321, 7.467, 4.38], [8.245, 1.773, 6.371], [9.746, 9.536, 8.728], [6.921, 3.47, 4.681], [4.492, 9.885, 9.221], [9.677, 3.574, 8.946], [9.476, 5.785, 1.378], [6.276, 9.42, 0.066], [2.103, 2.277, 1.06], [0.786, 10.268, 7.33], [4.425, 7.041, 2.383], [6.941, 7.484, 1.644], [8.285, 7.744, 10.453], [8.234, 0.869, 0.977], [4.419, 9.37, 3.671], [4.654, 3.213, 1.175], [0.129, 3.926, 1.601], [5.391, 5.879, 0.201], [5.676, 5.331, 5.895], [3.782, 10.093, 0.674], [0.523, 5.677, 10.57], [1.692, 10.66, 4.543], [2.984, 8.455, 7.326], [7.897, 0.991, 3.567], [1.685, 9.902, 2.074], [1.425, 8.392, 5.385], [9.719, 6.491, 8.954], [3.516, 4.247, 3.47], [2.554, 7.819, 10.777], [7.711, 1.41, 8.983], [9.042, 3.565, 3.083], [0.952, 10.293, 9.974], [8.677, 9.395, 1.277], [8.318, 6.082, 4.358], [0.976, 3.562, 5.813], [8.653, 8.296, 6.407], [3.479, 2.198, 8.214], [7.529, 6.272, 7.961], [3.778, 7.189, 5.019], [7.29, 3.772, 7.718], [1.997, 5.634, 4.85], [3.846, 2.399, 5.629]], "Si": [[11.016, 10.578, 8.694], [5.02, 10.337, 10.662], [7.505, 8.554, 0.584], [10.913, 2.549, 9.142], [0.506, 2.472, 1.063], [4.963, 8.277, 4.769], [7.247, 2.104, 7.59], [5.754, 6.397, 1.693], [10.049, 4.665, 2.477], [4.198, 1.515, 6.944]], "Ti": [[2.199, 9.911, 6.368], [5.912, 5.372, 7.638], [8.894, 4.856, 7.961], [5.182, 4.144, 10.737], [7.198, 1.587, 10.731], [0.133, 5.102, 5.482], [6.712, 5.275, 4.375], [3.493, 10.377, 2.503], [1.632, 9.227, 0.23], [3.403, 2.658, 2.275], [4.958, 8.723, 7.858], [8.795, 10.814, 2.408], [2.923, 3.899, 8.549], [2.313, 5.968, 10.504], [2.681, 3.694, 5.141]]}}, "structure_relaxed_by_dft": {"cubic_cell_side_angstrom": 11.099, "positions_angstrom": {"Nb": [[8.427, 2.378, 4.526], [8.482, 8.08, 8.367], [10.103, 6.596, 10.908], [0.718, 8.948, 3.838], [0.529, 1.066, 3.847], [8.327, 8.07, 4.618], [2.533, 6.665, 6.689], [2.882, 6.166, 3.054]], "O": [[8.075, 9.617, 3.701], [10.954, 1.354, 2.048], [10.38, 1.813, 4.883], [10.547, 10.455, 3.304], [5.774, 1.505, 7.2], [10.241, 8.047, 4.18], [4.905, 6.929, 7.945], [0.708, 6.384, 6.829], [10.685, 1.043, 8.608], [4.019, 0.995, 2.763], [3.133, 4.309, 10.417], [9.56, 4.786, 6.316], [1.583, 7.585, 2.886], [1.17, 3.333, 8.649], [1.884, 2.348, 3.734], [10.973, 2.314, 10.75], [6.865, 3.416, 10.792], [6.243, 5.289, 2.598], [10.975, 8.093, 0.476], [6.84, 8.778, 8.447], [2.493, 6.08, 8.71], [10.838, 5.433, 3.699], [5.338, 9.148, 6.186], [3.206, 4.747, 6.795], [2.437, 5.593, 1.421], [5.586, 0.899, 10.732], [3.498, 0.055, 6.779], [4.983, 4.321, 8.865], [6.361, 7.559, 4.416], [8.224, 1.747, 6.342], [9.709, 9.54, 8.796], [6.976, 3.516, 4.629], [4.566, 9.934, 9.277], [9.697, 3.54, 8.89], [9.466, 5.657, 1.328], [6.581, 9.64, 10.97], [2.138, 2.252, 1.052], [0.778, 10.211, 7.499], [4.418, 7.081, 2.403], [6.858, 7.653, 1.569], [8.357, 7.714, 10.509], [8.311, 0.885, 0.919], [4.393, 9.414, 3.767], [4.661, 3.283, 1.188], [0.217, 3.921, 1.692], [5.363, 5.933, 0.176], [5.728, 5.349, 5.863], [4.17, 10.061, 0.783], [0.534, 5.628, 10.584], [1.55, 10.716, 4.707], [2.992, 8.488, 7.418], [7.927, 0.987, 3.504], [1.801, 9.965, 2.086], [1.556, 8.404, 5.44], [9.715, 6.42, 8.954], [3.515, 4.261, 3.494], [2.492, 7.881, 10.892], [7.728, 1.426, 8.975], [9.127, 3.554, 3.11], [0.803, 10.267, 10.156], [8.79, 9.43, 1.286], [8.361, 6.162, 4.277], [0.935, 3.63, 5.792], [8.651, 8.282, 6.465], [3.502, 2.224, 8.286], [7.503, 6.241, 8.007], [3.83, 7.186, 5.077], [7.277, 3.757, 7.691], [1.999, 5.677, 4.86], [3.777, 2.404, 5.688]], "Si": [[10.992, 10.566, 8.82], [5.199, 10.426, 10.666], [7.614, 8.635, 0.541], [10.956, 2.552, 9.163], [0.54, 2.479, 1.074], [4.979, 8.319, 4.831], [7.239, 2.093, 7.575], [5.743, 6.492, 1.658], [10.12, 4.653, 2.491], [4.173, 1.522, 6.998]], "Ti": [[2.176, 9.944, 6.482], [5.887, 5.372, 7.624], [8.884, 4.832, 7.943], [5.191, 4.175, 10.774], [7.259, 1.641, 10.732], [0.106, 5.182, 5.479], [6.76, 5.324, 4.338], [3.626, 10.396, 2.458], [1.405, 9.134, 0.357], [3.417, 2.662, 2.278], [4.946, 8.732, 7.912], [8.893, 10.893, 2.357], [2.917, 3.923, 8.572], [2.328, 6.001, 10.536], [2.664, 3.725, 5.151]]}}, "run_times": ["melt and quench on the learned potential PET-MAD-S 1.6, 6 runs (96 to 103 atoms): 5,073 to 10,421 s each on 4 vCPUs (AMD EPYC).", "r²SCAN+rVV10 relaxation in VASP, 6 runs (96 to 103 atoms): 429 to 1,678 s each on 16 vCPUs (AMD EPYC, Intel Xeon).", "r²SCAN response to a field in VASP, 4 runs (96 to 103 atoms): 1,377 to 2,047 s each on 16 vCPUs (AMD EPYC, Intel Xeon).", "r²SCAN+rVV10 force constants in VASP, 4 runs (96 to 103 atoms): 574 to 1,496 s each on 16 vCPUs (AMD EPYC).", "r²SCAN+rVV10 elastic constants in VASP, 6 runs (96 to 103 atoms): 816 to 1,555 s each on 16 vCPUs (AMD EPYC, Intel Xeon).", "HSE06 levels in VASP, 4 runs (96 to 103 atoms): 177 to 334 s each on 16 vCPUs (AMD EPYC, Intel Xeon).", "r²SCAN optical spectrum in VASP, 4 runs (96 to 103 atoms): 517 to 1,732 s each on 16 vCPUs (AMD EPYC, Intel Xeon).", "r²SCAN response to a field in VASP (again, by damped steps, as the Born charges had missed their sum rule), 2 runs (99 to 103 atoms): 2,330 to 3,014 s each on 16 vCPUs (AMD EPYC, Intel Xeon)."]}